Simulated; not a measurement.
{"formula": "YbCrMnP2", "space_group": "I-4m2", "property": "relaxed structure and formation energy", "method": {"name": "r²SCAN", "program": "dft", "known_error": "On magnetic metals in our tests, it missed measured formation enthalpies by 0.08 eV per atom and volumes by 2% on average. Its competing phases and elements may have used any of our builds. Put on one zero, their energies agreed within 0.13 meV per atom in nine of ten, but about one magnetic run in fifty ended in another state."}, "notes": ["A learned potential took the relaxation's first steps, and DFT finished it. No distortion of lower symmetry was looked for, except any that an order of spins or orbitals brings, so the crystal may be unstable against one.", "The values with spin–orbit coupling rest on a further run, with no atom moved and the spins started along c. All the others leave it out.", "The hull is built from a list of measured and predicted phases of these elements, in the same method. Most of those were relaxed by a learned potential and then loosely by DFT, which in a few left the potential's cell as it was.", "In our tests the cohesive energies of 22 transition metals missed by 0.4 eV per atom on average, and a compound carries its elements' errors in proportion.", "The states at the Fermi level are averaged over about 0.1 eV.", "Our list of phases has no other structure of this formula, so none was compared.", "r²SCAN binds trivalent Yb too weakly, by about 0.6 eV for each Yb atom beyond its usual error, and divalent YbCl₂ by 0.4, in our tests against measurement. It also puts Yb's filled 4f levels too high, which narrows the gap of a compound of divalent Yb or closes it. r²SCAN puts the magnetic metals Cr, Fe and Co too low in energy beside many of their compounds, so one that has been made can seem unstable, most of all where that element is among its competing phases. In our tests, the formation energies of CoSb, Co₂P, Zr₂Co, HfCo₂, FeGe, FeSi and Cr₃Si lay about 0.1 to 0.2 eV per atom above measured ones, but those of Pt's alloys with Cr or Fe (CrPt₃, FePt, FePt₃ and Fe₃Pt) lay about as far below.", "r²SCAN can give a metal moments that are too large, or that the real one lacks, and can choose the wrong order."], "caution": "Some of these results are doubtful; see the notes after them.", "values": {"formation_energy_eV_per_atom": -0.877, "energy_above_hull_meV_per_atom": 10, "cohesive_energy_eV_per_atom": 3.98, "band_gap_eV": 0.0, "states_at_fermi_level_per_eV_per_atom": 0.66, "unenhanced_sommerfeld_coefficient_mJ_per_K2_per_mol_of_atoms": 1.56, "density_g_per_cm3": 6.83, "volume_Å3_per_atom": 16.62, "magnetic_order": "ferrimagnetic", "kind_of_order_is_decided_in_this_method": true, "net_moment_μB_per_formula_unit": 0.86, "formation_energy_with_spin_orbit_eV_per_atom": -0.877, "band_gap_with_spin_orbit_eV": 0.0, "states_at_fermi_level_with_spin_orbit_per_eV_per_atom": 0.84, "dimensions_of_bonding": 3, "is_polar": false, "nearest_neighbours_Å": {"Cr–P": 2.38, "Mn–P": 2.38, "Yb–P": 3.06}, "neighbours": {"Yb": "8 P at 3.06 Å, 4 Cr at 3.40 Å and 4 Mn at 3.40 Å [distorted YbP₈ cube]", "Cr": "4 P at 2.38 Å, 4 Mn at 2.72 Å and 4 Yb at 3.40 Å [CrP₄ tetrahedron]", "Mn": "4 P at 2.38 Å, 4 Cr at 2.72 Å and 4 Yb at 3.40 Å [MnP₄ tetrahedron]", "P": "2 Cr at 2.38 Å, 2 Mn at 2.38 Å, 1 P at 2.80 Å and 4 Yb at 3.06 Å"}, "shortest_distances_of_other_pairs_Å": {"Yb–Yb": 3.85, "Cr–Cr": 3.85, "Mn–Mn": 3.85}, "lowest_mixture_of_other_formulas": [{"formula": "Yb2Mn12P7", "space_group": "P-6", "share_of_atoms": 0.35, "formation_energy_eV_per_atom": -0.737, "structure_is_from": "the Materials Project"}, {"formula": "Cr4P3", "space_group": "C2/m", "share_of_atoms": 0.292, "formation_energy_eV_per_atom": -0.501, "structure_is_by_analogy": true}, {"formula": "Yb4P3", "space_group": "I-43d", "share_of_atoms": 0.292, "formation_energy_eV_per_atom": -1.527, "structure_is_by_analogy": true}, {"formula": "CrP", "space_group": "Pnma", "share_of_atoms": 0.067, "formation_energy_eV_per_atom": -0.571, "structure_is_from": "the Materials Project"}], "energy_above_that_mixture_meV_per_atom": 10}, "structure": {"cell": {"a": 3.849, "c": 11.223}, "sites": [["Yb", "2a", 0, 0, 0], ["Cr", "2c", 0, 0.5, 0.25], ["Mn", "2d", 0, 0.5, 0.75], ["P", "4e", 0, 0, 0.3751]], "relaxed_in": "r²SCAN", "before_relaxation": {"source": "a calculated one from the Open Quantum Materials Database", "space_group": "I-4m2", "cell": {"a": 3.857, "c": 10.012}, "sites": [["Yb", "2a", 0, 0, 0], ["Cr", "2c", 0, 0.5, 0.25], ["Mn", "2d", 0, 0.5, 0.75], ["P", "4e", 0, 0, 0.3751]]}}, "notes_on_the_results": {"notes": ["Through its 8 P, Yb shares faces with 4 Yb, edges with 4 Yb, 4 Cr and 4 Mn, and corners with 8 Cr and 8 Mn. Through its 4 P, Cr shares edges with 4 Yb and 4 Mn, and corners with 8 Yb and 4 Cr (Cr–P–Cr 108°). Through its 4 P, Mn shares edges with 4 Yb and 4 Cr, and corners with 8 Yb and 4 Mn (Mn–P–Mn 108°).", "The formation energy is relative to fcc Yb, antiferromagnetic bcc Cr, antiferromagnetic δ-Mn (lower in r²SCAN than its usual form) and black P (measured enthalpies usually start from red P or else from white P, which lies higher).", "Spin–orbit coupling's change in the states at the Fermi level is so large that it may come from a sharp peak in the density of states, and is then unreliable."]}, "run_times": {"relaxation_and_ground_state": ["The learned potential PET-OMat, first guess at the structure, which DFT may not use (5 atoms): 12 s on 4 vCPUs (AMD EPYC).", "r²SCAN single point, 30 runs: from 9 s (5 atoms, 512 k-points, light settings) to 70 s (10 atoms, 600 k-points, spin-polarised) on 4 vCPUs (Intel Xeon), summing to 14 min.", "r²SCAN single point, 4 runs (spin-polarised): from 14 s (10 atoms, 288 k-points, light settings) to 29 s (20 atoms, 128 k-points, light settings) on 16 vCPUs (Intel Xeon), summing to 78 s.", "r²SCAN relaxation, 5 runs (5 atoms, 512 k-points, spin-polarised): from 23 s (2 steps) to 50 s (9 steps) on 4 vCPUs (Intel Xeon), summing to 3.0 min.", "r²SCAN relaxation, 3 runs (10 atoms, 256 k-points, spin-polarised): from 11 s (6 steps) to 56 s (2 steps) on 16 vCPUs, summing to 95 s.", "r²SCAN single point, 2 runs (10 atoms, 256 k-points, spin-polarised, light settings): 1.7 to 2.2 min each on 4 vCPUs (Intel Xeon).", "r²SCAN single point with band energies (5 atoms, 1,200 k-points, bands at 210 k-points, spin-polarised): 7 s on 16 vCPUs (AMD EPYC).", "r²SCAN single point with density of states (5 atoms, 243 k-points, 1,944-point k-mesh for the density of states, spin-polarised): 32 s on 4 vCPUs (Intel Xeon).", "r²SCAN+SOC single point with density of states (5 atoms, 243 k-points, 1,944-point k-mesh for the density of states): 25 s on 16 vCPUs (Intel Xeon).", "Together these used 2.3 vCPU-hours."]}}